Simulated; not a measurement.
{"formula": "FeNi5Pd12", "space_group": "Cmmm", "property": "orbital make-up of the electronic states", "method": {"name": "r²SCAN, with Löwdin's projections of the states", "program": "our DFT code", "known_error": "In our tests on 61 crystals, our DFT code and VASP agreed within 0.05 eV on a centre and 1 point on a share nine times in ten, but another choice of orbitals often changes a share by 10 to 60% of itself, and typically moves a centre by 0.1 eV, or by 0.3 for an early metal's d and 0.7 for a metal's p."}, "notes": ["Our DFT code projects the states on free atoms' orbitals, made orthogonal by Löwdin's method, and our own script averages over energy, so counts and shares are approximate.", "A shell's centre is the mean energy of the middle 80% of its filled states, over all its element's atoms, and its marks are the means around their 10% and 90% points. Its count includes its share of the bonds, so a formally empty shell has one too.", "Energies are from the Fermi level, and states are counted down to −12 eV. A shell may have gaps between its marks, so its centre is a mean and needn't be a level. Weight in a distant band can pull a mark far out, and the centre too.", "Densities of states are of both spins, and are converged to about 5%, except beside narrow peaks and in dips. Those at the Fermi level are averaged over about 0.1 eV, so beside a steep edge they take in its tail.", "The rest of the states lies in shells that aren't named, such as most elements' outer s, or in no orbital, as between the atoms. Most metals' empty p shells aren't projected on, so their neighbours' counts and shares take in part of that weight.", "The remaining notes are on the crystal's structure and ground state.", "r²SCAN puts the magnetic metals Cr, Fe and Co too low in energy beside many of their compounds, so one that has been made can seem unstable, most of all where that element is among its competing phases.", "r²SCAN can give a metal moments that are too large, or that the real one lacks, and can choose the wrong order."], "structure": {"cell": {"a": 10.936, "b": 11.625, "c": 3.877}, "sites": [["Fe", "2a", 0, 0, 0], ["Ni", "2c", 0.5, 0, 0.5], ["Ni", "4i", 0, 0.3322, 0], ["Ni", "4j", 0, 0.1654, 0.5], ["Pd", "4g", 0.3457, 0, 0], ["Pd", "4h", 0.1588, 0, 0.5], ["Pd", "8p", 0.1572, 0.1664, 0], ["Pd", "8q", 0.1558, 0.333, 0.5]], "relaxed_in": "r²SCAN", "starting_structure": "a calculated one from the Alexandria database"}, "values": {"filled_shells": {"Fe 3d": {"electrons_per_atom": 6.4, "centre_eV": -4.01, "lower_mark_eV": -5.6, "upper_mark_eV": -1.3}, "Ni 3d": {"electrons_per_atom": 8.7, "centre_eV": -2.11, "lower_mark_eV": -4.2, "upper_mark_eV": -0.6}, "Pd 4d": {"electrons_per_atom": 9.3, "centre_eV": -2.95, "lower_mark_eV": -5.0, "upper_mark_eV": -0.9}}, "states_at_the_fermi_level_per_eV_per_atom": 0.72, "mean_states_per_eV_per_atom_in_ranges_from_the_fermi_level": {"−1.5 to 0 eV": 1.61, "−0.3 to 0 eV": 0.83, "0 to 0.3 eV": 0.82, "0 to 1.5 eV": 0.62}, "shares_at_the_fermi_level_percent": {"Ni 3d": 43, "Pd 4d": 41, "Fe 3d": 2, "the rest": 13}, "states_at_the_fermi_level_per_eV_per_atom_of_its_element": {"Fe 3d": 0.31, "Ni 3d": 1.13, "Pd 4d": 0.45}}, "ground_state": {"method": "r²SCAN", "program": "our DFT code", "energy_above_hull_meV_per_atom": 2, "magnetic_order": "ferromagnetic"}, "notes_on_the_results": {"notes": ["Within 1.5 eV of the Fermi level the density of states, per eV and atom and averaged over about 0.1 eV, is highest (2.45) at −1.10 eV. Within 1.5 eV of the Fermi level it is lowest (0.29) at the upper end of that range."]}, "run_times": {"this_property": ["Our DFT code, r²SCAN single point with density of states (18 atoms, 225 k-points, 1,377-point k-mesh for the density of states, spin-polarised): 1.9 min on 16 vCPUs (AMD EPYC)."]}}